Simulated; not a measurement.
{"formula": "Ni2CuSn", "space_group": "Fm-3m", "property": "shifts of the vibrations at Γ with pressure", "method": {"name": "harmonic modes at Γ, from force constants by perturbation theory in r²SCAN, in cells with 2% less and more volume, with the shape and atoms relaxed", "program": "The DFT code, with our own scripts for the modes and their slopes", "known_error": "In our only test on a metal, Sb, the slope was nearly twice the measured one, while in 14 insulators without moments, half of 62 measured slopes, all under 10 cm⁻¹ per GPa, were met within 0.4."}, "notes": ["A Grüneisen parameter is −d ln ν/d ln V, and a slope is that times the frequency over the bulk modulus, both at zero pressure and 0 K.", "In our tests, two codes' Grüneisen parameters differed by up to 0.15 for lines above 170 cm⁻¹, and mostly by up to 0.4 for those from 90 to 150, and none under 90 was compared. For a line near 90 cm⁻¹ that pressure softens fast, they were −5.9 and −4.4.", "In our tests on 20 non-magnetic metals in r²SCAN, 1.5 times the k-points along each axis changed the highest line's Grüneisen parameter by 3% or less in 18, and by 10 and 14% in the other two.", "The k-points can move a metal's low modes far: in our tests a denser mesh raised one by half in one metal, and made a large imaginary one real in another.", "Wavevectors q are in the reciprocal axes of the conventional cell.", "The values leave out spin–orbit coupling.", "The remaining notes are on the crystal's structure and ground state.", "A real form can lie above another if it is made at high pressure or temperature. DFT can also misrank two forms, as r²SCAN puts rutile above anatase, and hcp Co above bcc."], "caution": "Some of these results are doubtful; see the notes after them.", "values": {"highest_mode_slope_cm-1_per_GPa": 2.9, "highest_mode_gruneisen_parameter": 2.12, "least_gruneisen_parameter_of_modes_from_50_cm-1": 2.12, "modes": [{"frequency_cm-1": 161, "symmetry": "T2g", "allowed_in": "Raman", "gruneisen_parameter": 3.0, "slope_cm-1_per_GPa": 2.9, "kinetic_energy_and_motion": "Ni 100%"}, {"frequency_cm-1": 169, "symmetry": "T1u", "allowed_in": "infrared", "gruneisen_parameter": 2.4, "slope_cm-1_per_GPa": 2.4, "kinetic_energy_and_motion": "Cu 72%, Sn 27%"}, {"frequency_cm-1": 228, "symmetry": "T1u", "allowed_in": "infrared", "gruneisen_parameter": 2.12, "slope_cm-1_per_GPa": 2.9, "kinetic_energy_and_motion": "Ni 60%, Sn 33%"}], "bulk_modulus_GPa": 169}, "structure": {"cell": {"a": 5.916}, "sites": [["Ni", "8c", 0.25, 0.25, 0.25], ["Cu", "4a", 0, 0, 0], ["Sn", "4b", 0.5, 0.5, 0.5]], "relaxed_in": "r²SCAN", "starting_structure": "a measured one from the Crystallography Open Database"}, "ground_state": {"method": "r²SCAN", "program": "dft", "energy_above_hull_meV_per_atom": 39, "magnetic_order": "none"}, "notes_on_the_results": {"notes": ["If it's really a metal, free electrons largely hide the infrared lines.", "Its harmonic spectrum, by frozen waves, has a mode of 23i cm⁻¹ at q = (1/2, 1/2, 0), so the crystal may distort at 0 K, and all of this is for the undistorted structure.", "The remaining notes are on the crystal's structure and ground state.", "Another structure of this formula, one from Alexandria in space group Pmmn, lies 7 meV per atom below the crystal."]}, "run_times": {"this_property": ["r²SCAN relaxation in a fixed cell, 3 runs (4 atoms, 16×16×16 k-mesh, 1 step): 7 s each on 4 vCPUs (AMD EPYC), summing to 21 s.", "r²SCAN DFPT Γ-point phonons with their ground state, 3 runs (4 atoms, 16×16×16 k-mesh): 2.6 to 3.0 min each on 16 vCPUs (AMD EPYC), summing to 8.5 min.", "Together these used 2.3 vCPU-hours."]}}